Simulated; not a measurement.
{"material": "amorphous Ge₄₃Sb₂₃Se₁₈Te₁₆", "family": "selector and phase-change alloys", "design": {"base": "Ge", "second": "Se", "second_percent": 18, "third": "Sb", "third_percent": 23, "fourth": "Te", "fourth_percent": 16}, "nominal_atomic_percent": {"Ge": 43.0, "Sb": 23.0, "Se": 18.0, "Te": 16.0}, "method": "One cell of this glass, which learned potentials quenched from the melt and DFT then relaxed. One cell's values scatter about the glass's. The melts were cooled under a load, which was chosen to bring six trial glasses near their measured densities. So fast a quench leaves more disorder than a real glass has, and the composition may really crystallise or unmix. The cells were relaxed in r²SCAN+rVV10 at one k-point, without spin, first by VASP and then more tightly by our DFT code, which moved this cell's atoms by up to 0.06 Å. The density, the neighbours, the spectrum and HSE06's levels are our DFT code's, of the cells as it left them. The moduli, the formation energy and any dielectric constant are VASP's, of the cells as VASP had left them. A cell counts as relaxed if no force is over 0.15 eV/Å. A learned potential proposes how the ions follow a strain or a field, and directions in which it slides are pinned. That can leave one cell's modulus a fifth too high. The moduli are Voigt's averages, an upper bound. Neighbours are counted within 0.4 Å of the sum of their covalent radii but not across four-membered rings, and their means are over the atoms. The mean bond length averages each kind of bond's median. The formation energy is from the elements' crystals and molecules, whose runs had their own cutoff and k-meshes, with no correction. The electrons' responses are plain r²SCAN's. The spectrum is our DFT code's, of independent electrons on a 2×2×2 mesh, with the empty bands raised by HSE06's shift. Tauc's line is fitted where α is 100,000 to 400,000 per cm. The index is at 1550 nm, from that spectrum alone. The index leaves out the defects' absorption, below the Tauc gap or under 0.25 eV in r²SCAN. A nearly gapless cell's index can be a fifth from the others'. In plain r²SCAN this cell's gap is 0.37 eV at Γ, but it has none on the spectrum's mesh, so a gap at Γ overstates its band gap.", "check_against_measurements": {"summary": "Against measurements on chalcogenide films and glasses, this method's mean error, and its root-mean-square error in a change, were: density 3% low and 4% (32 cases, and 1 with no value); Young's modulus 14% low and 20% (32 cases); index 7% high and 11% (18 cases); dielectric constant κ 4% high and 24% (8 cases, and 2 with no value); Tauc gap 22% low and 29% (27 cases). Over amorphous materials of all sorts, they were 1% high and 2% for 50 bond lengths, and 1% high and 13% for 53 coordination numbers. Between like materials the Tauc gap did no better than predicting no change. There were too few cases to judge dielectric constant κ. No formation energy or thermal conductivity was compared. The check didn't have our DFT code's relaxation, spectra and levels, so the errors with those are untested.", "properties": {"density": {"bar": "met", "least_change_taken_as_resolved": "10%"}, "Young's modulus": {"bar": "missed, with an error in a change of 20%, against a bar of 13% and 44% for predicting no change", "least_change_taken_as_resolved": "22%"}, "refractive index": {"bar": "missed, with an error in a change of 11%, against a bar of 3.5% and 22% for predicting no change", "least_change_taken_as_resolved": "13%"}, "mean bond length": {"bar": "missed, with an error in a change of 2.7% among films, against a bar of 2% and 22% for predicting no change", "least_change_taken_as_resolved": "4%"}, "mean coordination number": {"bar": "missed, with an error in a change of 13% (15% among films), against a bar of 10% and 69% for predicting no change", "least_change_taken_as_resolved": "17%"}}, "failed": {"Tauc gap, between like materials": "an error in a change of 29%, against a bar of 9% and 24% for predicting no change"}}, "atoms_in_the_cell": {"Ge": 42, "Sb": 22, "Se": 18, "Te": 16}, "density_g_per_cm3": 5.536, "youngs_modulus_gpa": null, "mean_coordination": 3.245, "mean_bond_length_angstrom": 2.648, "formation_energy_ev_per_atom": 0.034, "refractive_index": 4.962, "bulk_modulus_gpa": null, "shear_modulus_gpa": null, "hse06_gap_between_levels_at_gamma_ev": 0.493, "failures": ["It gave no response to a field. As VASP had left it, its gap in r²SCAN is under 0.25 eV, which is too narrow for a finite field."], "structure_from_the_learned_potential": {"cubic_cell_side_angstrom": 14.094, "positions_angstrom": {"Ge": [[0.566, 4.387, 1.537], [12.294, 4.01, 2.337], [2.77, 4.159, 4.468], [3.371, 10.067, 13.447], [13.468, 4.05, 10.904], [6.455, 4.299, 5.87], [4.036, 4.232, 8.309], [11.643, 0.661, 6.152], [0.614, 1.386, 3.756], [11.852, 9.392, 8.803], [4.618, 8.825, 3.478], [10.947, 4.779, 0.297], [0.029, 2.333, 9.168], [14.014, 10.44, 11.426], [1.191, 4.568, 12.495], [4.184, 2.603, 3.195], [10.482, 11.998, 3.611], [8.63, 8.837, 3.243], [1.453, 10.999, 3.127], [6.714, 3.51, 8.199], [3.817, 6.175, 1.051], [0.736, 12.272, 1.086], [9.329, 7.839, 11.764], [7.027, 11.348, 11.241], [3.211, 9.081, 9.229], [9.237, 10.424, 12.024], [8.648, 12.941, 4.94], [5.827, 10.017, 13.001], [8.451, 7.162, 1.322], [0.693, 3.303, 5.572], [6.625, 11.31, 0.854], [6.605, 10.246, 3.084], [13.747, 5.735, 5.509], [6.269, 13.616, 12.173], [8.253, 1.118, 4.014], [13.608, 6.177, 9.651], [11.322, 13.957, 2.411], [10.025, 4.354, 5.892], [6.147, 2.234, 4.587], [13.614, 0.299, 1.713], [7.045, 4.281, 12.044], [8.993, 11.577, 0.147]], "Sb": [[10.896, 4.235, 11.652], [6.479, 8.966, 7.288], [0.715, 8.299, 6.01], [10.785, 2.073, 3.918], [3.204, 11.917, 4.986], [5.38, 13.664, 0.655], [7.875, 1.627, 11.658], [13.588, 9.269, 3.608], [6.581, 11.609, 8.53], [10.021, 12.884, 7.23], [10.183, 8.482, 5.586], [3.49, 9.18, 5.94], [4.304, 0.46, 10.546], [12.124, 14.033, 12.186], [1.573, 12.948, 7.223], [11.895, 10.855, 5.511], [2.229, 2.188, 7.588], [6.709, 0.961, 9.016], [3.238, 6.068, 11.679], [1.906, 2.537, 0.028], [10.497, 1.613, 10.463], [9.782, 0.055, 0.259]], "Se": [[12.717, 8.175, 10.882], [12.06, 5.986, 3.743], [2.839, 9.341, 1.829], [7.701, 0.955, 1.588], [9.053, 9.456, 7.74], [10.184, 10.285, 1.912], [2.125, 8.992, 11.636], [4.238, 5.444, 5.905], [8.132, 5.898, 5.371], [6.58, 11.746, 4.953], [2.043, 5.849, 2.874], [5.54, 6.74, 2.725], [0.081, 6.077, 13.976], [12.271, 2.495, 7.58], [13.126, 1.836, 14.002], [13.737, 13.662, 5.229], [2.865, 0.604, 3.098], [8.764, 2.459, 6.879]], "Te": [[12.0, 6.28, 7.562], [4.622, 3.538, 0.782], [2.691, 12.638, 13.397], [4.536, 3.573, 11.196], [0.36, 10.374, 8.117], [5.56, 7.698, 9.617], [11.075, 11.544, 10.509], [8.543, 4.552, 1.476], [5.014, 0.808, 6.369], [13.325, 10.448, 0.006], [6.897, 7.573, 13.156], [0.193, 14.079, 10.328], [10.799, 7.477, 14.089], [3.833, 11.953, 9.235], [2.113, 6.332, 8.919], [8.156, 5.038, 9.691]]}}, "structure_relaxed_by_dft": {"cubic_cell_side_angstrom": 14.023, "positions_angstrom": {"Ge": [[0.478, 4.049, 1.643], [12.042, 3.956, 2.235], [2.888, 4.151, 4.645], [3.478, 9.458, 13.51], [13.55, 4.095, 10.823], [6.476, 4.434, 5.858], [4.232, 4.261, 8.553], [11.65, 0.614, 6.263], [0.574, 1.609, 3.682], [11.668, 9.302, 8.707], [4.346, 8.879, 3.362], [10.869, 4.772, 0.091], [0.362, 2.254, 9.355], [13.918, 10.377, 11.264], [1.183, 4.644, 12.546], [4.252, 2.611, 3.318], [10.418, 11.951, 3.688], [8.363, 8.7, 3.206], [1.177, 11.005, 3.236], [6.861, 3.677, 8.168], [3.51, 6.163, 1.083], [0.697, 12.109, 1.011], [9.285, 7.912, 11.567], [7.16, 11.426, 11.173], [3.15, 9.136, 9.075], [9.291, 10.447, 11.992], [8.516, 13.003, 4.803], [5.754, 10.04, 12.668], [8.37, 7.181, 1.128], [0.88, 3.23, 5.766], [6.569, 11.231, 0.681], [6.411, 10.234, 2.928], [13.704, 5.656, 5.486], [6.225, 13.604, 12.066], [8.316, 1.236, 3.8], [13.613, 6.131, 9.389], [11.387, 13.808, 2.428], [10.069, 4.316, 5.681], [6.284, 2.324, 4.65], [13.646, 0.286, 1.61], [6.879, 4.265, 12.123], [8.974, 11.507, 0.218]], "Sb": [[10.936, 4.241, 11.35], [6.604, 9.093, 7.23], [0.585, 8.291, 6.092], [10.917, 2.054, 3.962], [3.064, 11.802, 4.95], [5.223, 13.528, 0.572], [7.825, 1.674, 11.721], [13.24, 9.33, 3.858], [7.017, 11.706, 8.463], [9.609, 12.911, 7.224], [10.119, 8.218, 5.46], [3.382, 9.112, 5.894], [4.242, 0.382, 10.334], [12.108, 0.007, 12.114], [1.556, 12.96, 7.121], [11.499, 10.761, 5.806], [2.548, 2.21, 7.78], [6.678, 1.055, 8.911], [3.21, 6.159, 11.718], [1.97, 2.489, 13.956], [10.393, 1.597, 10.296], [9.8, 14.022, 0.299]], "Se": [[12.689, 8.058, 10.722], [12.059, 5.899, 3.631], [2.278, 9.111, 2.136], [7.696, 1.089, 1.47], [9.021, 8.276, 7.848], [10.074, 10.175, 2.05], [2.159, 8.942, 11.448], [4.341, 5.6, 5.926], [8.187, 5.768, 4.912], [6.373, 11.938, 4.626], [1.85, 5.617, 3.007], [5.324, 6.829, 2.6], [13.993, 5.93, 0.128], [12.386, 2.257, 7.939], [12.937, 1.854, 13.866], [13.711, 13.717, 5.138], [2.838, 0.706, 3.157], [8.977, 2.667, 7.092]], "Te": [[11.749, 6.047, 7.365], [4.517, 3.586, 0.879], [2.835, 12.134, 13.421], [4.331, 3.512, 11.255], [0.213, 10.65, 8.066], [5.562, 7.942, 9.541], [11.088, 11.454, 10.343], [8.381, 4.555, 1.179], [5.148, 0.722, 6.302], [13.294, 10.203, 13.968], [6.857, 7.604, 12.93], [0.561, 0.041, 10.729], [10.736, 7.486, 13.889], [4.096, 11.942, 8.799], [2.226, 6.285, 8.921], [8.057, 5.215, 9.841]]}}, "structure_as_vasp_had_left_it": {"cubic_cell_side_angstrom": 14.035, "positions_angstrom": {"Ge": [[0.469, 4.054, 1.648], [12.045, 3.961, 2.252], [2.898, 4.159, 4.652], [3.47, 9.494, 13.524], [13.559, 4.075, 10.852], [6.489, 4.439, 5.873], [4.242, 4.27, 8.574], [11.692, 0.579, 6.269], [0.591, 1.613, 3.681], [11.67, 9.267, 8.708], [4.342, 8.884, 3.358], [10.88, 4.779, 0.096], [0.374, 2.248, 9.371], [13.909, 10.385, 11.264], [1.178, 4.655, 12.569], [4.266, 2.618, 3.322], [10.43, 11.959, 3.688], [8.362, 8.693, 3.214], [1.18, 11.025, 3.231], [6.88, 3.682, 8.185], [3.512, 6.165, 1.076], [0.697, 12.129, 1.004], [9.286, 7.914, 11.568], [7.161, 11.447, 11.177], [3.136, 9.151, 9.076], [9.292, 10.454, 11.996], [8.523, 13.006, 4.808], [5.753, 10.053, 12.672], [8.364, 7.189, 1.119], [0.883, 3.239, 5.771], [6.576, 11.238, 0.676], [6.413, 10.238, 2.925], [13.734, 5.683, 5.498], [6.224, 13.629, 12.079], [8.33, 1.231, 3.803], [13.624, 6.111, 9.415], [11.406, 13.816, 2.421], [10.093, 4.308, 5.695], [6.3, 2.329, 4.656], [13.667, 0.302, 1.602], [6.877, 4.262, 12.155], [8.985, 11.509, 0.216]], "Sb": [[10.937, 4.223, 11.363], [6.609, 9.115, 7.224], [0.59, 8.33, 6.123], [10.938, 2.041, 3.974], [3.086, 11.823, 4.935], [5.243, 13.55, 0.588], [7.839, 1.676, 11.727], [13.258, 9.344, 3.865], [7.031, 11.732, 8.46], [9.605, 12.894, 7.244], [10.13, 8.205, 5.471], [3.395, 9.135, 5.901], [4.227, 0.399, 10.347], [12.112, 0.002, 12.112], [1.602, 12.982, 7.131], [11.503, 10.761, 5.813], [2.559, 2.209, 7.786], [6.678, 1.056, 8.923], [3.205, 6.18, 11.737], [1.961, 2.486, 13.972], [10.404, 1.583, 10.265], [9.814, 14.027, 0.285]], "Se": [[12.69, 8.042, 10.737], [12.08, 5.913, 3.644], [2.265, 9.104, 2.14], [7.71, 1.09, 1.466], [9.029, 8.288, 7.862], [10.079, 10.174, 2.059], [2.154, 8.944, 11.464], [4.353, 5.61, 5.936], [8.209, 5.763, 4.916], [6.367, 11.962, 4.608], [1.853, 5.622, 3.011], [5.325, 6.83, 2.602], [13.991, 5.942, 0.137], [12.411, 2.246, 7.952], [12.938, 1.862, 13.866], [13.764, 13.735, 5.124], [2.858, 0.706, 3.157], [8.995, 2.664, 7.117]], "Te": [[11.774, 6.068, 7.386], [4.52, 3.584, 0.874], [2.84, 12.167, 13.43], [4.316, 3.511, 11.274], [0.177, 10.701, 8.064], [5.556, 7.955, 9.529], [11.104, 11.45, 10.351], [8.375, 4.557, 1.166], [5.149, 0.725, 6.305], [13.286, 10.234, 13.982], [6.848, 7.61, 12.93], [0.573, 0.029, 10.743], [10.738, 7.5, 13.899], [4.082, 11.962, 8.808], [2.217, 6.296, 8.925], [8.067, 5.225, 9.869]]}}, "notes_on_the_results": {"why_null": "Values of youngs_modulus_gpa, bulk_modulus_gpa and shear_modulus_gpa that aren't known to be sound are left out."}, "run_times": ["melt and quench on a learned NEP in LAMMPS, and an anneal on PET-MAD-S 1.6, 6 runs (98 to 102 atoms): 871 to 1,323 s each on 4 vCPUs (AMD EPYC).", "r²SCAN+rVV10 relaxation in our DFT code, 6 runs (98 to 102 atoms): 65 to 120 s each on 8 vCPUs (AMD EPYC).", "r²SCAN optical spectrum and HSE06 levels in our DFT code, 6 runs (98 to 102 atoms): 103 to 285 s each on 16 vCPUs (AMD EPYC, Intel Xeon)."]}